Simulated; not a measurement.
{"material": "amorphous SiO₂/largely crystalline HfO₂ with an oxide layer of 75% Ti and 25% Pm", "family": "dipole layers between amorphous silica and largely crystalline hafnia", "design": {"dopant": "Ti", "codopant": "Pm", "share": 25}, "added_cations_1e14_per_cm2": {"Pm": 1.81, "Ti": 5.44}, "method": "Learned potentials made this structure. NEP89 quenched the two films, and PET-MAD relaxed them, and then, with every mass set to 25 u, melted the middle of the stack at 5000 K, held it at 3200 K for 4.5 ps, cooled it to 1400 K in 9 ps and then to 100 K, and relaxed it. r²SCAN in our DFT code at 500 eV (PAW, Γ point, dipole correction) then relaxed it for up to 12 steps, towards 0.12 eV/Å. Atoms tagged 0 stayed where the potentials put them, and those tagged 2 moved as one body. The undoped stacks' and crystalline oxides' values were calculated beforehand in our DFT code, with the same PAW files. A threshold shift is the vacuum step of a blank, which is the same stack with a layer of HfO₂, less this stack's. The learned potential is poor for open 4f shells, so it melted La in place of Pm, and only the DFT relaxation tells the two apart. There Pm is trivalent, with its 4f electrons held in the core, so their levels are left out of the gap.", "check_against_measurements": "This method missed its check: for six elements, differences between mean shifts were 0.32 V off, where 0.25 was allowed and predicting no change gives 0.44. That supports a large change's direction, and not its size. The other quantities are unchecked. No measured shift was compared for Pm. Measured with Ti alone, in other stacks: about +0.25 V for 1 nm of its oxide (Maeng et al., Applied Physics Letters 96, 082905, 2010).", "limits": "There is no silicon channel, gate metal or fixed charge, and the layer was put at the interface by hand. The potentials have no explicit long-range electrostatics. PET-MAD's energies favour large dipoles more than r²SCAN's do, so it probably exaggerates differences between layers. The slab's free faces can set its gap. The melt's height is fixed by an assumed volume for each oxide, which the added thickness mostly repeats.", "note": "This is one small glass. Its step scatters from glass to glass by 0.6 to 1.2 V, depending on the layer, so only the mean of many is a prediction. A state's shares are as our DFT code divides it among the atoms, and another division would give other shares.", "caution": "Some of these results are doubtful; see the notes after them.", "zero_of_the_shifts": "The blank only adds HfO₂ to HfO₂, which should shift nothing, yet its vacuum step lies 0.26 ± 0.05 V from that of the stack with no layer, for an unknown cause. So the zero of these shifts is unsure by about that much, and those from the blank were mostly more negative than the measured ones. This layer's mean shift is negative from the blank and positive from the stack with no layer, so the calculation doesn't show which way it moves a threshold.", "threshold_shift_of_all_cells_V": {"mean": -0.133, "standard_error": 0.073, "cells": 127, "mean_from_the_stack_with_no_layer": 0.135}, "r2SCAN": {"vacuum_step_hafnia_less_silica_eV": -1.27, "slab_gap_eV": 3.331, "highest_filled_state_shares": {"O": 0.96, "Si": 0.0, "Hf": 0.04, "Ti": 0.0, "Pm": 0.0}, "lowest_empty_state_shares": {"O": 0.2, "Si": 0.0, "Hf": 0.05, "Ti": 0.74, "Pm": 0.0}, "threshold_shift_V": 0.302, "largest_force_left_eV_per_angstrom": 0.077, "dopants": {"Pm": {"effective_coordination_number": 5.7, "oxygen_bond_angstrom": 2.369, "share_of_its_oxygens_on_Si": 0.25, "share_of_its_oxygens_on_Hf": 0.67}, "Ti": {"effective_coordination_number": 4.31, "oxygen_bond_angstrom": 1.861, "share_of_its_oxygens_on_Si": 0.28, "share_of_its_oxygens_on_Hf": 0.6}}, "Si_O_Si_bridges": 43, "oxygens_on_one_Si": 10, "O_O_bonds": 0}, "structure_from_the_learned_potentials": {"cell_angstrom": [10.5, 10.5, 29.0], "elements": "O O O Si O O Si O O Si Si Si O O Si Si O Si O Si O Si Si Si O O Si O Si O O O Si Si O O Si O O Si O O Si O O O O O O O O O O Si O Si Si O O Si O O O O O O O O Si O O O O Hf Hf O O O O O O O O Hf Hf O O Hf O O O Hf O O O O Hf Hf O O O O Hf O Hf O O O Hf O Hf Hf O O O O O Hf Hf Hf O O O Hf Hf O O Hf O Hf O O O Hf O Hf O O O O Hf O Hf O O O Ti Ti O O O Ti O O Pm O Ti O O O O Pm O Ti O O Ti", "tags": "01101111001111000100001000001101110101111011110100001100111001111000101021211221222121121211111111222211122221221211122112212211122222112112221111111111111111111111111", "positions_angstrom": [[9.99, 1.163, 5.363], [6.361, 0.604, 10.953], [6.768, 0.429, 18.248], [6.334, 0.602, 7.153], [10.428, 8.313, 9.286], [6.383, 4.193, 14.289], [0.626, 4.184, 11.138], [1.071, 9.132, 16.765], [8.33, 4.993, 7.856], [7.31, 4.896, 9.12], [1.345, 2.608, 8.662], [4.354, 8.268, 9.888], [0.961, 10.491, 10.455], [1.084, 2.937, 10.22], [10.016, 8.405, 7.744], [2.273, 7.023, 6.973], [2.165, 5.665, 6.075], [8.053, 8.988, 13.618], [5.89, 4.426, 8.439], [10.462, 2.546, 6.152], [2.137, 4.033, 8.144], [7.879, 7.685, 5.93], [5.445, 5.418, 13.767], [8.198, 4.75, 6.239], [9.816, 9.944, 7.243], [5.176, 10.099, 6.601], [4.969, 8.501, 6.823], [7.59, 0.715, 6.134], [8.413, 3.088, 11.038], [8.746, 9.804, 10.38], [8.616, 7.689, 7.367], [5.187, 2.758, 11.805], [3.909, 3.744, 11.962], [10.302, 9.313, 10.567], [2.608, 6.528, 8.498], [7.208, 3.841, 10.33], [9.007, 10.452, 5.918], [4.044, 4.791, 13.218], [3.528, 4.517, 10.564], [7.65, 0.414, 9.983], [3.638, 0.911, 10.866], [3.49, 7.952, 6.378], [6.687, 7.19, 11.378], [2.81, 1.381, 14.904], [8.569, 1.763, 10.112], [8.651, 5.708, 13.521], [8.546, 9.016, 5.166], [2.777, 2.705, 12.483], [6.987, 0.029, 8.518], [0.841, 7.789, 7.022], [8.214, 6.169, 5.396], [1.482, 3.083, 5.792], [3.584, 7.057, 10.673], [5.018, 1.132, 11.688], [6.249, 7.796, 6.085], [5.566, 3.624, 7.04], [2.743, 5.864, 9.992], [7.22, 6.34, 10.04], [2.305, 1.296, 8.668], [2.477, 4.132, 6.56], [10.492, 2.224, 7.735], [9.547, 4.247, 10.84], [5.666, 8.363, 10.85], [3.173, 9.347, 9.627], [5.979, 6.196, 12.448], [5.664, 2.043, 7.353], [4.088, 3.887, 6.412], [4.992, 8.235, 8.412], [2.486, 0.267, 9.942], [6.736, 4.058, 5.992], [1.242, 5.632, 10.637], [9.41, 3.754, 5.809], [3.562, 0.411, 21.82], [0.881, 0.34, 19.661], [2.149, 5.668, 22.305], [5.24, 1.083, 15.986], [8.542, 10.463, 13.114], [8.77, 2.169, 23.785], [8.772, 9.165, 23.786], [4.295, 4.703, 17.185], [1.034, 0.418, 22.02], [6.285, 3.919, 22.02], [0.712, 9.169, 23.832], [8.332, 5.601, 18.571], [10.066, 0.417, 23.412], [1.904, 7.286, 18.32], [0.368, 6.333, 15.628], [2.15, 9.167, 22.305], [7.867, 5.649, 16.341], [8.771, 5.669, 23.787], [9.883, 5.684, 20.105], [0.534, 4.048, 19.759], [6.628, 4.394, 18.098], [4.854, 0.352, 13.1], [9.902, 9.155, 19.705], [4.668, 5.69, 19.873], [5.639, 7.61, 19.627], [7.025, 0.088, 16.215], [8.813, 7.412, 21.828], [3.52, 9.165, 23.778], [8.814, 0.413, 21.829], [0.712, 2.168, 23.833], [10.026, 8.103, 16.388], [9.608, 0.998, 18.9], [3.158, 5.73, 18.546], [6.286, 0.42, 22.02], [3.56, 3.915, 21.822], [1.032, 3.918, 22.017], [4.813, 7.418, 23.407], [1.88, 5.579, 20.214], [7.402, 9.169, 22.313], [2.148, 2.169, 22.304], [1.842, 9.093, 20.201], [5.96, 2.168, 23.833], [0.806, 4.189, 12.749], [1.749, 4.211, 18.062], [9.702, 4.068, 18.142], [4.813, 0.417, 23.405], [10.066, 3.917, 23.411], [0.29, 4.52, 16.421], [1.799, 3.623, 15.494], [1.035, 7.417, 22.019], [6.287, 7.419, 22.022], [5.815, 3.888, 19.826], [4.813, 3.917, 23.406], [5.96, 5.667, 23.834], [7.052, 9.233, 20.165], [5.575, 0.592, 19.836], [7.182, 5.577, 20.255], [7.4, 2.169, 22.312], [3.518, 2.166, 23.775], [3.52, 5.669, 23.777], [0.713, 5.666, 23.832], [10.066, 7.417, 23.411], [6.9, 2.186, 20.286], [0.445, 7.418, 19.792], [3.562, 7.413, 21.82], [1.393, 2.226, 20.212], [2.32, 0.451, 18.236], [8.811, 3.916, 21.829], [7.401, 5.668, 22.314], [5.96, 9.17, 23.833], [2.906, 9.037, 17.698], [0.325, 1.506, 13.683], [4.56, 9.347, 19.25], [4.424, 7.213, 17.805], [5.776, 5.899, 16.889], [1.641, 2.699, 13.866], [7.736, 8.032, 12.331], [9.3, 8.349, 14.487], [3.743, 9.34, 15.933], [9.018, 1.55, 13.818], [6.834, 7.093, 18.14], [0.08, 8.481, 11.89], [3.372, 2.443, 17.066], [9.564, 3.6, 15.165], [8.091, 4.668, 14.77], [6.865, 9.265, 14.717], [8.155, 1.393, 15.416], [9.727, 7.05, 18.077], [8.562, 9.453, 17.172], [0.097, 6.669, 13.112], [5.337, 6.316, 15.145], [4.149, 0.215, 14.792], [4.589, 2.273, 19.214], [8.31, 2.739, 12.611], [8.494, 10.107, 18.926]]}, "structure_after_r2SCAN": {"cell_angstrom": [10.5, 10.5, 29.0], "elements": "O O O Si O O Si O O Si Si Si O O Si Si O Si O Si O Si Si Si O O Si O Si O O O Si Si O O Si O O Si O O Si O O O O O O O O O O Si O Si Si O O Si O O O O O O O O Si O O O O Hf Hf O O O O O O O O Hf Hf O O Hf O O O Hf O O O O Hf Hf O O O O Hf O Hf O O O Hf O Hf Hf O O O O O Hf Hf Hf O O O Hf Hf O O Hf O Hf O O O Hf O Hf O O O O Hf O Hf O O O Ti Ti O O O Ti O O Pm O Ti O O O O Pm O Ti O O Ti", "tags": "01101111001111000100001000001101110101111011110100001100111001111000101021211221222121121211111111222211122221221211122112212211122222112112221111111111111111111111111", "positions_angstrom": [[9.99, 1.163, 5.363], [6.461, 0.601, 10.964], [6.796, 0.411, 17.985], [6.334, 0.602, 7.153], [10.448, 8.312, 9.277], [6.34, 4.153, 14.089], [0.634, 4.173, 11.068], [1.004, 9.203, 16.654], [8.33, 4.993, 7.856], [7.31, 4.896, 9.12], [1.356, 2.594, 8.632], [4.323, 8.253, 9.868], [0.998, 10.519, 10.435], [1.105, 2.908, 10.192], [10.016, 8.405, 7.744], [2.273, 7.023, 6.973], [2.165, 5.665, 6.075], [8.056, 8.962, 13.458], [5.89, 4.426, 8.439], [10.462, 2.546, 6.152], [2.137, 4.033, 8.144], [7.879, 7.685, 5.93], [5.422, 5.39, 13.57], [8.198, 4.75, 6.239], [9.816, 9.944, 7.243], [5.176, 10.099, 6.601], [4.969, 8.501, 6.823], [7.59, 0.715, 6.134], [8.434, 3.1, 10.962], [8.818, 9.846, 10.351], [8.616, 7.689, 7.367], [5.197, 2.726, 11.721], [3.904, 3.689, 11.83], [10.36, 9.321, 10.551], [2.608, 6.528, 8.498], [7.198, 3.878, 10.355], [9.007, 10.452, 5.918], [4.011, 4.769, 13.051], [3.533, 4.47, 10.441], [7.704, 0.423, 9.945], [3.746, 0.884, 10.667], [3.49, 7.952, 6.378], [6.677, 7.204, 11.259], [2.751, 1.324, 14.768], [8.58, 1.804, 10.005], [8.622, 5.63, 13.25], [8.546, 9.016, 5.166], [2.769, 2.64, 12.321], [6.987, 0.029, 8.518], [0.841, 7.789, 7.022], [8.214, 6.169, 5.396], [1.482, 3.083, 5.792], [3.607, 7.017, 10.665], [5.06, 1.102, 11.583], [6.249, 7.796, 6.085], [5.566, 3.624, 7.04], [2.755, 5.846, 9.964], [7.218, 6.371, 9.936], [2.302, 1.275, 8.587], [2.477, 4.132, 6.56], [10.492, 2.224, 7.735], [9.569, 4.246, 10.724], [5.638, 8.394, 10.816], [3.1, 9.278, 9.59], [5.974, 6.173, 12.28], [5.664, 2.043, 7.353], [4.088, 3.887, 6.412], [4.992, 8.235, 8.412], [2.505, 0.249, 9.857], [6.736, 4.058, 5.992], [1.256, 5.629, 10.613], [9.41, 3.754, 5.809], [3.558, 0.38, 21.466], [0.922, 0.316, 19.281], [2.146, 5.637, 21.95], [5.148, 0.985, 15.846], [8.565, 10.449, 13.017], [8.766, 2.139, 23.43], [8.768, 9.134, 23.431], [4.294, 4.618, 16.91], [1.03, 0.388, 21.665], [6.282, 3.889, 21.666], [0.708, 9.138, 23.477], [8.333, 5.554, 18.245], [10.062, 0.387, 23.058], [1.858, 7.194, 17.962], [0.395, 6.335, 15.343], [2.146, 9.137, 21.951], [7.884, 5.578, 16.024], [8.767, 5.639, 23.433], [9.883, 5.647, 19.783], [0.523, 4.003, 19.446], [6.65, 4.333, 17.776], [4.807, 0.296, 12.962], [9.915, 9.144, 19.423], [4.667, 5.633, 19.566], [5.656, 7.55, 19.315], [6.994, 0.086, 15.983], [8.81, 7.382, 21.473], [3.516, 9.135, 23.424], [8.81, 0.383, 21.474], [0.708, 2.138, 23.478], [10.04, 8.108, 16.152], [9.655, 0.987, 18.554], [3.156, 5.672, 18.238], [6.282, 0.39, 21.665], [3.557, 3.884, 21.467], [1.029, 3.887, 21.662], [4.81, 7.387, 23.052], [1.872, 5.547, 19.882], [7.398, 9.138, 21.958], [2.144, 2.138, 21.95], [1.876, 9.048, 19.807], [5.956, 2.138, 23.479], [0.804, 4.184, 12.674], [1.76, 4.126, 17.783], [9.716, 4.05, 17.82], [4.809, 0.386, 23.051], [10.062, 3.887, 23.056], [0.337, 4.509, 16.134], [1.884, 3.625, 15.274], [1.031, 7.387, 21.664], [6.283, 7.389, 21.667], [5.797, 3.839, 19.484], [4.81, 3.887, 23.051], [5.956, 5.637, 23.479], [7.058, 9.173, 19.837], [5.552, 0.561, 19.521], [7.177, 5.568, 19.911], [7.396, 2.138, 21.957], [3.515, 2.136, 23.421], [3.517, 5.639, 23.422], [0.71, 5.636, 23.477], [10.062, 7.386, 23.056], [6.895, 2.159, 19.947], [0.43, 7.381, 19.466], [3.559, 7.383, 21.466], [1.401, 2.188, 19.878], [2.42, 0.469, 17.93], [8.807, 3.886, 21.474], [7.397, 5.638, 21.959], [5.956, 9.14, 23.478], [2.902, 8.968, 17.467], [0.349, 1.413, 13.548], [4.588, 9.309, 18.925], [4.395, 7.165, 17.536], [5.778, 5.822, 16.608], [1.638, 2.643, 13.715], [7.762, 8.024, 12.166], [9.295, 8.266, 14.277], [3.637, 9.195, 15.649], [9.056, 1.533, 13.71], [6.814, 7.03, 17.802], [0.156, 8.481, 11.858], [3.348, 2.396, 16.811], [9.64, 3.541, 14.918], [8.099, 4.555, 14.483], [6.855, 9.216, 14.534], [8.088, 1.457, 15.257], [9.664, 7.055, 17.794], [8.565, 9.452, 16.884], [0.051, 6.622, 12.98], [5.302, 6.318, 14.913], [4.067, 0.135, 14.627], [4.59, 2.246, 18.874], [8.348, 2.753, 12.535], [8.524, 10.101, 18.634]]}, "notes_on_the_results": {"known_limit": "Where our DFT code holds a lanthanide's 4f shell in the core, it uses pslibrary's PAW files with an added f projector. That projector was set by agreement with VASP, so a repeat in VASP isn't wholly independent. "}, "run_times": ["melt and quench of 2 cells with the learned potential PET-MAD, 64 runs (167 atoms): 2,032 to 8,424 s each on 4 vCPUs (AMD EPYC, Intel Xeon).", "r²SCAN relaxation in our DFT code, 128 runs (167 atoms): 123 to 1,285 s each on 16 vCPUs (AMD EPYC, Intel Xeon).", "HSE06 single point in our DFT code, 4 runs (167 atoms): 502 to 1,219 s each on 16 vCPUs (AMD EPYC, Intel Xeon)."]}